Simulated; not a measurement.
{"material": "amorphous Mg₀.₈B₀.₂O₀.₈N₀.₂ on Ge", "family": "amorphous insulators on silicon, germanium and other cubic channels", "design": {"channel": "Ge", "host": "Mg", "guest": "B", "share": 0.2, "nitrogen": 0.2}, "what": "one cell of amorphous Mg₀.₈B₀.₂O₀.₈N₀.₂", "formula": "Mg56B14N14O56", "method": "Quenched from the melt with the learned potential PET-MAD, which also gave the vibrations, and relaxed with its cell in r²SCAN (our DFT code). The gap with vibrations is from one snapshot, so its difference from the gap at rest is noisy. A gap is at Γ. It passes over one filled level for every 20 anions, and up to as many empty ones that are spread over fewer than ten atoms. The optical permittivity is from r²SCAN in VASP.", "check_against_measurements": {"summary": "This method failed its check, against internal photoemission from one group on 12 channels and photoemission from seven groups on silicon. Between channels, a change in the insulator's conduction edge over the channel's valence edge was 0.68 eV off (root mean square), where 0.5 was allowed and predicting no change gives 0.70. A change of insulator was 0.69 eV off for electrons, against 0.64, and 0.87 for holes, against 0.92. Without silica, both were about twice as far off as predicting no change. Against internal photoemission, the conduction edges of insulators other than silica lay 0.5 eV too low on silicon, on average, and 0.5 eV too high on germanium. Barriers for holes were 0.7 eV too high on average, and Al₂O₃'s and HfO₂'s on silicon 0.9 to 2.3 eV too high. Nine of the alloy channels weren't compared, SiGe among them. The channel's gap, which the barrier for electrons subtracts, is unchecked, as are the density, the permittivity and the bonds.", "properties": {}}, "caveats": ["By our own rule, a cell is partly crystallised if its cations' strongest Bragg peak is over half a perfect crystal's. Glassy ones have 0.15 to 0.4 of it, and some lie between.", "The hybrid's gaps of these glasses can miss those of real films by about 2 eV either way. Silica's is 9.9 eV against a measured 8.9 (Afanas'ev and Stesmans, 2000)."], "quench_ps": 14.4, "partly_crystallised": false, "density_g_cm3": 2.694, "optical_permittivity_zz": 2.954, "gap_ev": {"r2scan": 2.825, "hse06": 3.671, "dielectric_dependent_pbe0": 5.145, "dielectric_dependent_pbe0_with_vibrations": 4.985}, "cations": {"B": {"anions_around": 2.857, "median_bond_angstrom": 1.399}, "Mg": {"anions_around": 4.536, "median_bond_angstrom": 2.042}}, "largest_force_left_ev_angstrom": 0.042, "structure_from_learned_potential": {"lattice_angstrom": [[11.734, 0.0, 0.0], [0.0, 11.734, 0.0], [0.0, 0.0, 11.734]], "sites_fractional": [["O", 0.5161, 0.0056, 0.0291], ["Mg", 0.1638, 0.8897, 0.6781], ["O", 0.7879, 0.9217, 0.8918], ["O", 0.7128, 0.2787, 0.6015], ["O", 0.5035, 0.8788, 0.4845], ["B", 0.6108, 0.2542, 0.5426], ["Mg", 0.1119, 0.0742, 0.0425], ["Mg", 0.8261, 0.1816, 0.1569], ["Mg", 0.4725, 0.2124, 0.8347], ["O", 0.889, 0.1677, 0.8346], ["Mg", 0.979, 0.8448, 0.8488], ["Mg", 0.4012, 0.7091, 0.1312], ["O", 0.7006, 0.6571, 0.8733], ["B", 0.8112, 0.6882, 0.8412], ["Mg", 0.8363, 0.8339, 0.0345], ["O", 0.5711, 0.8685, 0.7207], ["N", 0.9096, 0.8652, 0.194], ["O", 0.0258, 0.9757, 0.461], ["B", 0.0851, 0.6163, 0.3943], ["O", 0.7555, 0.3175, 0.0508], ["Mg", 0.6565, 0.0287, 0.9383], ["B", 0.4298, 0.3272, 0.9971], ["Mg", 0.2382, 0.2446, 0.8644], ["Mg", 0.2514, 0.6651, 0.5586], ["O", 0.4317, 0.821, 0.2477], ["N", 0.1156, 0.6237, 0.6685], ["Mg", 0.1587, 0.6899, 0.1889], ["O", 0.3907, 0.6064, 0.4404], ["O", 0.5276, 0.6166, 0.079], ["B", 0.2994, 0.5922, 0.3627], ["Mg", 0.971, 0.5725, 0.0049], ["Mg", 0.4803, 0.9651, 0.3309], ["O", 0.6152, 0.6714, 0.4781], ["O", 0.8195, 0.8619, 0.4486], ["O", 0.3955, 0.5945, 0.8471], ["B", 0.1538, 0.4347, 0.9068], ["O", 0.7726, 0.6747, 0.3024], ["O", 0.5346, 0.5899, 0.6951], ["Mg", 0.1789, 0.8507, 0.0033], ["O", 0.2111, 0.1512, 0.1636], ["O", 0.9812, 0.5621, 0.4048], ["Mg", 0.5782, 0.0385, 0.6761], ["O", 0.1192, 0.1375, 0.8897], ["Mg", 0.2921, 0.9174, 0.2105], ["Mg", 0.5198, 0.2551, 0.331], ["O", 0.602, 0.4848, 0.2751], ["Mg", 0.2389, 0.2383, 0.5856], ["Mg", 0.4131, 0.4309, 0.4859], ["N", 0.6251, 0.1436, 0.8107], ["B", 0.8198, 0.4162, 0.0358], ["Mg", 0.6197, 0.079, 0.19], ["N", 0.3391, 0.19, 0.7211], ["O", 0.9728, 0.1731, 0.0776], ["O", 0.8603, 0.3801, 0.318], ["O", 0.2127, 0.4044, 0.8108], ["N", 0.1301, 0.8802, 0.1845], ["Mg", 0.4437, 0.4785, 0.2189], ["O", 0.6897, 0.225, 0.2727], ["Mg", 0.6769, 0.9504, 0.4729], ["O", 0.5275, 0.3581, 0.9306], ["Mg", 0.8197, 0.2318, 0.3846], ["O", 0.3903, 0.413, 0.0719], ["B", 0.4342, 0.9281, 0.005], ["O", 0.0765, 0.2041, 0.6352], ["Mg", 0.9887, 0.4648, 0.248], ["Mg", 0.7232, 0.3853, 0.2181], ["Mg", 0.058, 0.2086, 0.2233], ["Mg", 0.7728, 0.1479, 0.7158], ["N", 0.8327, 0.7056, 0.72], ["O", 0.2932, 0.9743, 0.3707], ["Mg", 0.9323, 0.7049, 0.2634], ["N", 0.0013, 0.4073, 0.6271], ["O", 0.3214, 0.6029, 0.2479], ["Mg", 0.4844, 0.5146, 0.9609], ["Mg", 0.6815, 0.6159, 0.1714], ["Mg", 0.1439, 0.8779, 0.3923], ["O", 0.5751, 0.1452, 0.5337], ["N", 0.0124, 0.9235, 0.0085], ["Mg", 0.8841, 0.0531, 0.9701], ["Mg", 0.9053, 0.4288, 0.4764], ["O", 0.0082, 0.9453, 0.7125], ["Mg", 0.7765, 0.7032, 0.4645], ["O", 0.8957, 0.7049, 0.9247], ["Mg", 0.1604, 0.4555, 0.6632], ["O", 0.9221, 0.2475, 0.5179], ["Mg", 0.2366, 0.3228, 0.1167], ["Mg", 0.9118, 0.9282, 0.5746], ["B", 0.4359, 0.6247, 0.7421], ["Mg", 0.2931, 0.1356, 0.3176], ["Mg", 0.4153, 0.8482, 0.7815], ["N", 0.7666, 0.4885, 0.568], ["O", 0.5601, 0.3459, 0.4859], ["O", 0.1203, 0.3628, 0.2407], ["O", 0.6505, 0.9623, 0.3093], ["Mg", 0.737, 0.8658, 0.7434], ["O", 0.7265, 0.406, 0.7577], ["O", 0.0796, 0.7256, 0.3522], ["O", 0.1165, 0.5427, 0.925], ["N", 0.1926, 0.5634, 0.4119], ["O", 0.4565, 0.8286, 0.9457], ["O", 0.9302, 0.1338, 0.3082], ["B", 0.3311, 0.0783, 0.7114], ["Mg", 0.0275, 0.1034, 0.7621], ["O", 0.1892, 0.2086, 0.4252], ["Mg", 0.3812, 0.1136, 0.0945], ["Mg", 0.9904, 0.268, 0.9394], ["Mg", 0.6959, 0.5735, 0.7204], ["B", 0.7393, 0.3953, 0.6419], ["Mg", 0.6486, 0.5083, 0.4368], ["O", 0.3228, 0.9535, 0.0397], ["O", 0.3798, 0.3677, 0.3307], ["Mg", 0.7404, 0.8376, 0.2471], ["O", 0.2161, 0.8221, 0.5346], ["Mg", 0.5999, 0.7385, 0.9795], ["O", 0.6972, 0.7742, 0.1014], ["N", 0.3258, 0.9669, 0.6928], ["O", 0.3794, 0.711, 0.6809], ["N", 0.369, 0.229, 0.975], ["Mg", 0.0433, 0.1376, 0.463], ["O", 0.7445, 0.0691, 0.0731], ["O", 0.7953, 0.5056, 0.1072], ["O", 0.9071, 0.4202, 0.9607], ["Mg", 0.9427, 0.5688, 0.6638], ["O", 0.7538, 0.9975, 0.6285], ["Mg", 0.9193, 0.9652, 0.3328], ["B", 0.0167, 0.8906, 0.1342], ["B", 0.1315, 0.6978, 0.7514], ["O", 0.0178, 0.6037, 0.16], ["Mg", 0.6881, 0.2957, 0.8883], ["O", 0.257, 0.7123, 0.0545], ["Mg", 0.5378, 0.7483, 0.6036], ["Mg", 0.3448, 0.9213, 0.5213], ["N", 0.1568, 0.7787, 0.8282], ["O", 0.1372, 0.3489, 0.985], ["N", 0.4547, 0.1176, 0.2501], ["O", 0.2741, 0.3951, 0.5583], ["B", 0.9981, 0.2922, 0.6016], ["Mg", 0.2468, 0.6406, 0.9103], ["Mg", 0.2118, 0.3766, 0.3845], ["Mg", 0.4941, 0.7348, 0.3798]]}, "structure_after_r2scan": {"lattice_angstrom": [[11.359, 0.238, -0.191], [0.238, 12.24, -0.385], [-0.191, -0.385, 11.567]], "sites_fractional": [["O", 0.503, 0.0092, 0.0229], ["Mg", 0.1808, 0.9196, 0.6784], ["O", 0.8003, 0.9301, 0.893], ["O", 0.6992, 0.2189, 0.5794], ["O", 0.5182, 0.8583, 0.4724], ["B", 0.5817, 0.1843, 0.5454], ["Mg", 0.1102, 0.078, 0.0378], ["Mg", 0.8126, 0.1989, 0.1666], ["Mg", 0.4654, 0.199, 0.8545], ["O", 0.8704, 0.1723, 0.8417], ["Mg", 0.9902, 0.8712, 0.832], ["Mg", 0.4367, 0.7213, 0.0799], ["O", 0.7196, 0.6424, 0.8033], ["B", 0.834, 0.6886, 0.8193], ["Mg", 0.8428, 0.8354, 0.021], ["O", 0.583, 0.8509, 0.7367], ["N", 0.9093, 0.8914, 0.1828], ["O", 0.0242, 0.0009, 0.4534], ["B", 0.0545, 0.6426, 0.4338], ["O", 0.7501, 0.3223, 0.0559], ["Mg", 0.6506, 0.0187, 0.9422], ["B", 0.429, 0.3286, 0.0109], ["Mg", 0.2292, 0.2545, 0.8724], ["Mg", 0.2664, 0.676, 0.5574], ["O", 0.4518, 0.8011, 0.2322], ["N", 0.1702, 0.6278, 0.7039], ["Mg", 0.1664, 0.6472, 0.1324], ["O", 0.3711, 0.6397, 0.4224], ["O", 0.5591, 0.6168, 0.0317], ["B", 0.2706, 0.6066, 0.3575], ["Mg", 0.9439, 0.5634, 0.0122], ["Mg", 0.4865, 0.9546, 0.3191], ["O", 0.6608, 0.6698, 0.4868], ["O", 0.8241, 0.8822, 0.4341], ["O", 0.4171, 0.581, 0.826], ["B", 0.1502, 0.4435, 0.9339], ["O", 0.7878, 0.6998, 0.2771], ["O", 0.5065, 0.522, 0.6473], ["Mg", 0.1908, 0.8366, 0.9972], ["O", 0.2008, 0.1482, 0.169], ["O", 0.9546, 0.5988, 0.4856], ["Mg", 0.5547, 0.0066, 0.6922], ["O", 0.1124, 0.1511, 0.8961], ["Mg", 0.2908, 0.8692, 0.2142], ["Mg", 0.4986, 0.2544, 0.3357], ["O", 0.593, 0.5322, 0.2686], ["Mg", 0.2455, 0.2429, 0.5871], ["Mg", 0.4373, 0.4133, 0.5266], ["N", 0.6131, 0.1212, 0.8149], ["B", 0.8107, 0.4137, 0.0322], ["Mg", 0.6134, 0.0906, 0.1979], ["N", 0.3266, 0.1866, 0.7331], ["O", 0.9645, 0.1776, 0.0857], ["O", 0.8387, 0.4264, 0.3349], ["O", 0.229, 0.425, 0.8442], ["N", 0.1255, 0.8249, 0.1799], ["Mg", 0.4283, 0.4899, 0.2381], ["O", 0.6698, 0.2575, 0.2754], ["Mg", 0.6744, 0.9548, 0.4753], ["O", 0.5229, 0.3407, 0.9329], ["Mg", 0.7927, 0.2779, 0.4072], ["O", 0.4006, 0.4238, 0.0793], ["B", 0.4321, 0.9238, 0.0095], ["O", 0.0799, 0.2378, 0.6585], ["Mg", 0.9824, 0.4777, 0.2579], ["Mg", 0.702, 0.4064, 0.2111], ["Mg", 0.052, 0.2156, 0.2367], ["Mg", 0.7561, 0.1215, 0.7185], ["N", 0.8901, 0.7431, 0.7307], ["O", 0.2921, 0.9556, 0.3625], ["Mg", 0.9586, 0.74, 0.2434], ["N", 0.003, 0.4375, 0.6551], ["O", 0.2844, 0.5868, 0.2408], ["Mg", 0.4899, 0.4978, 0.9516], ["Mg", 0.6895, 0.6349, 0.1506], ["Mg", 0.131, 0.8767, 0.3976], ["O", 0.5612, 0.0762, 0.5404], ["N", 0.0307, 0.9291, 0.0076], ["Mg", 0.8786, 0.0572, 0.983], ["Mg", 0.898, 0.4475, 0.507], ["O", 0.0208, 0.9724, 0.7063], ["Mg", 0.8211, 0.7242, 0.4418], ["O", 0.8823, 0.6906, 0.9323], ["Mg", 0.1765, 0.4596, 0.684], ["O", 0.9315, 0.285, 0.5251], ["Mg", 0.2312, 0.3118, 0.126], ["Mg", 0.9207, 0.9374, 0.5663], ["B", 0.4446, 0.5977, 0.715], ["Mg", 0.2819, 0.1117, 0.3224], ["Mg", 0.4082, 0.833, 0.7827], ["N", 0.7198, 0.4176, 0.5419], ["O", 0.5033, 0.2622, 0.5119], ["O", 0.1123, 0.3647, 0.2529], ["O", 0.6581, 0.9763, 0.3039], ["Mg", 0.7552, 0.8651, 0.7409], ["O", 0.6991, 0.3559, 0.739], ["O", 0.0271, 0.7473, 0.4029], ["O", 0.1111, 0.5482, 0.9593], ["N", 0.165, 0.5841, 0.4195], ["O", 0.4629, 0.8261, 0.9485], ["O", 0.9094, 0.1638, 0.3195], ["B", 0.3392, 0.0799, 0.7115], ["Mg", 0.0198, 0.1256, 0.7599], ["O", 0.1849, 0.2096, 0.4255], ["Mg", 0.37, 0.1065, 0.1026], ["Mg", 0.9801, 0.2668, 0.9502], ["Mg", 0.679, 0.5139, 0.6941], ["B", 0.7069, 0.3359, 0.6213], ["Mg", 0.6862, 0.5244, 0.4153], ["O", 0.3202, 0.9389, 0.0574], ["O", 0.3909, 0.3863, 0.3506], ["Mg", 0.7409, 0.8496, 0.23], ["O", 0.2198, 0.8296, 0.5408], ["Mg", 0.6222, 0.7254, 0.9324], ["O", 0.695, 0.7872, 0.0741], ["N", 0.3598, 0.9724, 0.6873], ["O", 0.4153, 0.6995, 0.67], ["N", 0.3601, 0.236, 0.0017], ["Mg", 0.0296, 0.1586, 0.4657], ["O", 0.7325, 0.0866, 0.0771], ["O", 0.7923, 0.5062, 0.1034], ["O", 0.8921, 0.4122, 0.9501], ["Mg", 0.9888, 0.6095, 0.6628], ["O", 0.7626, 0.9801, 0.6342], ["Mg", 0.8951, 0.994, 0.3293], ["B", 0.0239, 0.8869, 0.1281], ["B", 0.1761, 0.7275, 0.7554], ["O", 0.01, 0.6002, 0.1685], ["Mg", 0.6948, 0.2672, 0.8865], ["O", 0.279, 0.6942, 0.022], ["Mg", 0.5633, 0.7526, 0.5967], ["Mg", 0.3583, 0.9102, 0.5115], ["N", 0.1968, 0.8208, 0.8155], ["O", 0.126, 0.3553, 0.9937], ["N", 0.447, 0.1118, 0.2613], ["O", 0.2748, 0.3944, 0.5661], ["B", 0.0027, 0.3252, 0.6217], ["Mg", 0.2539, 0.6003, 0.8828], ["Mg", 0.2182, 0.3845, 0.3963], ["Mg", 0.5151, 0.7137, 0.3649]]}, "run_times": ["r²SCAN and HSE06 on the channel's crystal in our DFT code (8 atoms): 44 s on 16 vCPUs (Intel Xeon).", "melt, quench and vibrations of the glass with PET-MAD, 6 runs (140 atoms): 2,367 to 2,577 s each on 4 vCPUs (AMD EPYC).", "r²SCAN relaxation of the glass in our DFT code, 6 runs (140 atoms): 240 to 1,076 s each on 16 vCPUs (Intel Xeon).", "levels of the glass in our DFT code, once with HSE06 and twice with dielectric-dependent PBE0, 6 runs (140 atoms): 317 to 1,332 s each on 16 vCPUs (AMD EPYC, Intel Xeon).", "melt and quench of the insulator on the channel with PET-MAD, 10 runs (272 atoms): 751 to 1,370 s each on 16 vCPUs (AMD EPYC, Intel Xeon).", "r²SCAN relaxation of the stack in our DFT code, 10 runs (272 atoms): 506 to 1,845 s each on 16 vCPUs (AMD EPYC, Intel Xeon)."]}